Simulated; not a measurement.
{"formula": "HfZr2Ni4Bi2Sb2", "space_group": "I-42m", "property": "effective masses", "method": {"name": "r²SCAN without spin–orbit coupling or phonons, as the bare bands' conductivity masses, averaged over each edge's carriers at 300 K", "program": "The DFT code and BoltzTraP2 26.3.1", "known_error": "We have no test on the edges of a gap that may lie between d levels, whose masses depend strongly on the functional."}, "notes": ["A carrier's mass is the harmonic mean over directions.", "The distance to the next band is the least at one k-point, among the states within 0.1 eV of the edge.", "Values are capped at 50 mₑ. A heavier mass is only rough, and the interpolation's noise can make it far too light.", "Coordinates of k are in the reciprocal axes of the conventional cell.", "The remaining notes are on the crystal's structure and ground state.", "Without spin–orbit coupling, the gap in r²SCAN of a compound of Pb, Bi or Po can be far wider than the real one, as it is in PbTe and Bi₂Te₃."], "values": {"electron_mass_mₑ": 0.44, "electron_masses_by_direction_mₑ": {"in the ab plane": 0.34, "along c": 0.92}, "electron_density_of_states_mass_mₑ": 0.45, "effective_density_of_conduction_states_at_300_K_per_cm3": 7.7e+18, "conduction_bottom_at": "zone-boundary point k = (0, 0, 1)", "distance_to_the_next_conduction_band_eV": 0.08, "hole_mass_mₑ": 0.63, "hole_masses_by_direction_mₑ": {"in the ab plane": 0.42, "along c": "over 50"}, "hole_density_of_states_mass_mₑ": 1.8, "effective_density_of_valence_states_at_300_K_per_cm3": 6.1e+19, "valence_top_at": "zone-boundary point k = (0.5, 0.5, 0)", "distance_to_the_next_valence_band_eV": 0.27}, "structure": {"cell": {"a": 6.109, "c": 12.193}, "sites": [["Hf", "2a", 0, 0, 0], ["Zr", "4d", 0, 0.5, 0.25], ["Ni", "8i", 0.2371, 0.2371, 0.1327], ["Bi", "4c", 0, 0.5, 0], ["Sb", "4e", 0, 0, 0.2616]], "relaxed_in": "r²SCAN", "starting_structure": "a calculated one from the Open Quantum Materials Database"}, "ground_state": {"method": "r²SCAN", "program": "dft", "energy_above_hull_meV_per_atom": 0, "magnetic_order": "none"}, "notes_on_the_results": {"notes": ["Holes, whose edge lies at the zone-boundary point k = (0.5, 0.5, 0): 0.42 mₑ in the ab plane and 99 along c, with a harmonic mean of 0.63. Their density-of-states mass, with all bands and valleys, is 1.81 mₑ. At the edge's own wavevector, the next band lies 0.36 eV lower. Among the states within 0.1 eV of the edge, that vertical distance falls to about 0.27 eV."]}, "run_times": {"this_property": ["r²SCAN single point with band energies (11 atoms, 5×5×5 k-mesh, bands at 30 k-points): 48 s on 4 vCPUs (AMD EPYC).", "r²SCAN single point with band energies, 5 runs (11 atoms, 5×5×5 k-mesh): from 22 s (bands at 168 k-points) to 42 s (bands at 190 k-points) on 16 vCPUs (AMD EPYC), summing to 2.6 min.", "BoltzTraP2, band interpolation and Boltzmann transport (11 atoms, 6 bands, 603 irreducible k-points): 20 s on 4 vCPUs (Intel Xeon).", "Together these used 46 vCPU-minutes."]}}